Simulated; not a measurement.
{"formula": "Cs3Mg2Br7", "space_group": "I4/mmm", "property": "spin–orbit splittings at the band edges", "method": {"name": "r²SCAN with spin–orbit coupling", "program": "dft", "known_error": "In our tests on 11 semiconductors with no atom heavier than tellurium, r²SCAN's split-off energies were typically 5% under the measured ones (in Carrier and Wei, arXiv:cond-mat/0403409), while its gaps are usually too narrow, and its spin splittings have had only one test against measurement (Sakano et al., arXiv:1205.3005)."}, "notes": ["The bands, and so the gap, were made self-consistent with spin–orbit coupling, with no atom moved.", "The crystal has an inversion, which with time reversal keeps every level twofold, so no band's spins are split.", "Coordinates of k are in the reciprocal axes of the conventional cell.", "The remaining notes are on the crystal's structure and ground state.", "The gap of a halide in r²SCAN+rVV10 is typically 25 to 35% too narrow, by our tests."], "values": {"r²SCAN_gap_without_the_coupling_eV": 4.08, "r²SCAN_gap_with_the_coupling_eV": 3.98, "valence_top_at": "zone-boundary point k = (0.5, 0.5, 0)", "conduction_bottom_at": "Γ", "valence_spin_splitting_meV": 0, "valence_spin_splitting_coefficient_α_eV_Å": 0, "conduction_spin_splitting_meV": 0, "conduction_spin_splitting_coefficient_α_eV_Å": 0}, "structure": {"cell": {"a": 5.35, "c": 28.188}, "sites": [["Cs", "2a", 0, 0, 0], ["Cs", "4e", 0, 0, 0.1824], ["Mg", "4e", 0, 0, 0.4035], ["Br", "2b", 0, 0, 0.5], ["Br", "4e", 0, 0, 0.3099], ["Br", "8g", 0, 0.5, 0.0934]], "relaxed_in": "r²SCAN+rVV10", "starting_structure": "a calculated one from the Alexandria database"}, "ground_state": {"method": "r²SCAN+rVV10", "program": "dft", "energy_above_hull_meV_per_atom": 19, "magnetic_order": "none"}, "notes_on_the_results": {"notes": ["Without the coupling, neither edge is a threefold level that lies clear of the other bands, so no split-off energy is given."]}, "run_times": {"this_property": ["r²SCAN single point, 2 runs (12 atoms): 6 s (25 k-points) and 11 s (100 k-points) on 4 vCPUs (Intel Xeon).", "r²SCAN single point with band energies, 2 runs (12 atoms, 25 k-points): 11 s (bands at 19 k-points) and 13 s (bands at 30 k-points) on 4 vCPUs (Intel Xeon).", "r²SCAN+SOC single point with band energies (12 atoms, 25 k-points, with a search for the band edges over many further k-points): 9 s on 16 vCPUs (Intel Xeon).", "Together these used 5.1 vCPU-minutes."]}}